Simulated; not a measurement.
{"formula": "Rh12IrPt3", "space_group": "P4/mmm", "property": "electric field gradients and quadrupole couplings", "method": {"name": "r²SCAN", "program": "dft", "known_error": "These runs use's own PAW data, which differ from the ground state's."}, "notes": ["The gradients are for atoms at rest. Vzz is the tensor's principal value of largest size. A coupling is the size of eQVzz/h, for the isotope's tabulated quadrupole moment Q (Stone, IAEA, INDC(NDS)-0833, 2021). A site's number counts its element's sites in the structure's order.", "Spin–orbit coupling is left out, which can move the gradients at and beside Ir and Pt. In our tests it moved some heavy elements' by next to nothing, and Bi's in Bi₂Se₃ by over half."], "caution": "Some of these results are doubtful; see the notes after them.", "values": {"sites": {"Rh1": {"Vzz_1e21_V_per_m2": null}, "Rh2": {"Vzz_1e21_V_per_m2": null}, "Rh3": {"Vzz_1e21_V_per_m2": null}, "Rh4": {"Vzz_1e21_V_per_m2": null}, "Rh5": {"Vzz_1e21_V_per_m2": null}, "Ir": {"Vzz_1e21_V_per_m2": -1.97, "asymmetry": 0.0, "Vzz_axis": "along c", "isotope": "191Ir", "quadrupole_coupling_size_MHz": 38.8, "highest_NQR_line_MHz": 19.4}, "Pt1": {"Vzz_1e21_V_per_m2": null}, "Pt2": {"Vzz_1e21_V_per_m2": null}}}, "structure": {"cell": {"a": 3.828, "c": 15.325}, "sites": [["Rh", "1a", 0, 0, 0], ["Rh", "1b", 0, 0, 0.5], ["Rh", "2g", 0, 0, 0.2488], ["Rh", "4i", 0, 0.5, 0.1223], ["Rh", "4i", 0, 0.5, 0.375], ["Ir", "1c", 0.5, 0.5, 0], ["Pt", "1d", 0.5, 0.5, 0.5], ["Pt", "2h", 0.5, 0.5, 0.2499]], "relaxed_in": "r²SCAN", "starting_structure": "a calculated one from the Alexandria database"}, "ground_state": {"method": "r²SCAN", "program": "dft", "energy_above_hull_meV_per_atom": 3, "magnetic_order": "none"}, "notes_on_the_results": {"notes": ["In 10²¹ V/m², Vzz comes out as −0.31 (asymmetry 0.00) at Rh1, +0.11 (asymmetry 0.00) at Rh2, +0.81 (asymmetry 0.00) at Rh3, +0.4 (asymmetry 0.23) at Rh4, +0.18 (asymmetry 0.60) at Rh5, −0.06 (asymmetry 0.00) at Pt1 and +0.25 (asymmetry 0.00) at Pt2. That isn't given as a value, since it changes much with the k-points.", "At Ir, a coarser mesh of k-points changes the gradient by 15%.", "By Löwdin's projections in the DFT code, Ir's d orbitals hold 7.80 electrons, and dxy + dx²−y² − (dxz + dyz)/2 − dz² is 0.00, with z along the axis of Vzz. These counts move charge from anions to cations, so they compare only between sites with like neighbours, and to about 0.03 electron. A positive imbalance makes Vzz more positive, but uneven p orbitals, which aren't counted, often outweigh it.", "The gradient at Ir is less sure than the known error says."]}, "run_times": {"this_property": ["r²SCAN single point with electric field gradients (16 atoms, 864 k-points): 87 s on 4 vCPUs (Intel Xeon).", "r²SCAN single point with electric field gradients on a coarser k-mesh as a check (16 atoms, 392 k-points): 55 s on 4 vCPUs (Intel Xeon).", "r²SCAN single point (16 atoms, 864 k-points): 47 s on 16 vCPUs (Intel Xeon).", "Together these used 22 vCPU-minutes."]}}